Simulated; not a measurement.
{"formula": "NiAgSb2", "space_group": "P-3m1", "property": "orbital make-up of the electronic states", "method": {"name": "r²SCAN, with Löwdin's projections of the states", "program": "our DFT code", "known_error": "In our tests on 61 crystals, our DFT code and VASP agreed within 0.05 eV on a centre and 1 point on a share nine times in ten, but another choice of orbitals often changes a share by 10 to 60% of itself, and typically moves a centre by 0.1 eV, or by 0.3 for an early metal's d and 0.7 for a metal's p."}, "notes": ["Our DFT code projects the states on free atoms' orbitals, made orthogonal by Löwdin's method, and our own script averages over energy, so counts and shares are approximate.", "A shell's centre is the mean energy of the middle 80% of its filled states, over all its element's atoms, and its marks are the means around their 10% and 90% points. Its count includes its share of the bonds, so a formally empty shell has one too.", "Energies are from the Fermi level, and states are counted down to −12 eV, or −17 for Sb 5s and Sb 5p. A shell may have gaps between its marks, so its centre is a mean and needn't be a level. Weight in a distant band can pull a mark far out, and the centre too.", "Densities of states are of both spins, and are converged to about 5%, except beside narrow peaks and in dips. Those at the Fermi level are averaged over about 0.1 eV, so beside a steep edge they take in its tail.", "The rest of the states lies in shells that aren't named, such as most elements' outer s, or in no orbital, as between the atoms. Most metals' empty p shells aren't projected on, so their neighbours' counts and shares take in part of that weight.", "These states are calculated without spin–orbit coupling, which would split Sb 5p."], "structure": {"cell": {"a": 4.131, "c": 5.569}, "sites": [["Ni", "1a", 0, 0, 0], ["Ag", "1b", 0, 0, 0.5], ["Sb", "2d", "1/3", "2/3", 0.195]], "relaxed_in": "r²SCAN", "starting_structure": "a calculated one, made by putting other elements into a structure from the Materials Project or the Crystallography Open Database and relaxing it with the learned potential PET-OMat"}, "values": {"filled_shells": {"Ni 3d": {"electrons_per_atom": 8.9, "centre_eV": -2.23, "lower_mark_eV": -3.7, "upper_mark_eV": -1.1}, "Ag 4d": {"electrons_per_atom": 9.8, "centre_eV": -5.15, "lower_mark_eV": -5.9, "upper_mark_eV": -3.7}, "Sb 5s": {"electrons_per_atom": 1.8, "centre_eV": -9.61, "lower_mark_eV": -11.8, "upper_mark_eV": -3.6}, "Sb 5p": {"electrons_per_atom": 3.5, "centre_eV": -3.63, "lower_mark_eV": -6.8, "upper_mark_eV": -0.9}}, "states_at_the_fermi_level_per_eV_per_atom": 0.32, "mean_states_per_eV_per_atom_in_ranges_from_the_fermi_level": {"−1.5 to 0 eV": 0.55, "−0.3 to 0 eV": 0.35, "0 to 0.3 eV": 0.31, "0 to 1.5 eV": 0.4}, "shares_at_the_fermi_level_percent": {"Sb 5p": 51, "Ni 3d": 25, "Sb 5s": 8, "Ag 4d": 4, "the rest": 11}, "states_at_the_fermi_level_per_eV_per_atom_of_its_element": {"Ni 3d": 0.33, "Ag 4d": 0.054, "Sb 5s": 0.053, "Sb 5p": 0.33}}, "ground_state": {"method": "r²SCAN", "program": "our DFT code", "energy_above_hull_meV_per_atom": 42, "magnetic_order": "none"}, "repeats": [{"of": "the analysis of the shells", "report": ["Our own script projected VASP's r²SCAN states of our DFT code's structure on free atoms' orbitals, made orthogonal by Löwdin's method, so counts and shares are approximate.", "Filled states per atom, of the shells that this analysis covers, with their centre, and in brackets their mean energies around the 10% and the 90% mark: Ni 3d, 8.9 electrons at −2.23 eV (−3.71 to −1.12); Ag 4d, 9.8 electrons at −5.15 eV (−5.87 to −3.74); Sb 5s, 1.8 electrons at −9.60 eV (−11.79 to −3.53); Sb 5p, 3.5 electrons at −3.64 eV (−6.83 to −0.87).", "Energies are from the Fermi level, and states are counted down to −12 eV, or −17 for Sb 5s and Sb 5p. A shell may have gaps between its marks, and a little weight in a distant band can pull either one far out."]}, {"of": "the analysis of the Fermi level", "report": ["Our own script projected VASP's r²SCAN states of our DFT code's structure on free atoms' orbitals, made orthogonal by Löwdin's method, so counts and shares are approximate.", "States at the Fermi level, per eV and per atom of each element: Ni 3d 0.338, Ag 4d 0.056, Sb 5s 0.055 and Sb 5p 0.335. So the states there are 25% Ni 3d, 4% Ag 4d, 8% Sb 5s, 50% Sb 5p and 12% in other orbitals.", "All the states, of both spins, per eV and atom: 0.332 at the Fermi level. Below it they average 0.352 over 0.3 eV and 0.554 over 1.5 eV, and above it 0.308 and 0.397.", "Within 1.5 eV of the Fermi level, and averaged over about 0.1 eV, that density is highest (0.95) at the lower end of that range. It is lowest (0.25) at +0.40 eV."]}], "notes_on_the_results": {"notes": ["Within 1.5 eV of the Fermi level the density of states, per eV and atom and averaged over about 0.1 eV, is highest (0.94) at the lower end of that range. Within 1.5 eV of the Fermi level it is lowest (0.25) at +0.40 eV."]}, "run_times": {"this_property": ["Our DFT code, r²SCAN single point with density of states (4 atoms, 700 k-points, 3,888-point k-mesh for the density of states): 26 s on 4 vCPUs (AMD EPYC)."]}}